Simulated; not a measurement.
{"formula": "Na2Al(OH)4Cl", "space_group": "P4/nmm", "property": "electric field gradients and quadrupole couplings", "method": {"name": "r²SCAN", "program": "dft", "known_error": "In our tests on 74 crystals, 83 quadrupole couplings of various elements lay typically 10% from the measured ones, and within 25% four times in five, though small ones can be far off."}, "notes": ["The gradients are for atoms at rest. Vzz is the tensor's principal value of largest size. A coupling is the size of eQVzz/h, for the isotope's tabulated quadrupole moment Q (Stone, IAEA, INDC(NDS)-0833, 2021).", "Our tests had no ²H. Where water or a CH₃, NH₃ or NH₄ group turns, a measured coupling is an average, and can be far smaller.", "The remaining notes are on the crystal's structure and ground state.", "The gap in r²SCAN is typically 20 to 30% too narrow, by our tests."], "structure": {"origin_choice": 2, "cell": {"a": 7.509, "c": 4.999}, "sites": [["Na", "4d", 0, 0, 0], ["Al", "2b", 0.75, 0.25, 0.5], ["O", "8i", 0.25, 0.5641, 0.2836], ["H", "8i", 0.25, 0.0424, 0.3926], ["Cl", "2c", 0.25, 0.25, 0.7355]], "relaxed_in": "r²SCAN", "starting_structure": "a calculated one from the Materials Project"}, "values": {"sites": {"Na": {"Vzz_1e21_V_per_m2": 1.54, "asymmetry": 0.04, "isotope": "23Na", "quadrupole_coupling_size_MHz": 3.88, "highest_NQR_line_MHz": 1.94}, "Al": {"Vzz_1e21_V_per_m2": 0.31, "asymmetry": 0.0, "isotope": "27Al", "quadrupole_coupling_size_MHz": 1.11, "highest_NQR_line_MHz": 0.334}, "O": {"Vzz_1e21_V_per_m2": 12.2, "asymmetry": 0.31, "isotope": "17O", "quadrupole_coupling_size_MHz": 7.53, "highest_NQR_line_MHz": 2.22}, "H": {"Vzz_1e21_V_per_m2": 4.17, "asymmetry": 0.04, "isotope": "2H", "quadrupole_coupling_size_MHz": 0.288, "highest_NQR_line_MHz": 0.219}, "Cl": {"Vzz_1e21_V_per_m2": 1.39, "asymmetry": 0.0, "Vzz_axis": "along c", "isotope": "35Cl", "quadrupole_coupling_size_MHz": 2.75, "highest_NQR_line_MHz": 1.37}}}, "ground_state": {"method": "r²SCAN", "program": "dft", "energy_above_hull_meV_per_atom": 6, "magnetic_order": "none"}, "notes_on_the_results": {"notes": ["By Löwdin's projections, Cl's p orbital along the axis of Vzz holds 1.87 electrons, and the two across it 1.90 each on average. These counts move charge from anions to cations, so they compare only between sites with like neighbours, and to about 0.03 electron. In our tests an imbalance of under 0.2 electron followed the gradient poorly."]}, "run_times": {"this_property": ["r²SCAN single point with electric field gradients (24 atoms, 128 k-points): 14 s on 4 vCPUs (AMD EPYC).", "r²SCAN single point (24 atoms, 128 k-points): 14 s on 4 vCPUs (AMD EPYC).", "Together these used 1.9 vCPU-minutes."]}}